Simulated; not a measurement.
{"formula": "LaS2", "space_group": "Pnma", "property": "electronic permittivity and Born charges", "method": {"name": "HSE06 perturbation theory, with the ions held, on the structure from r²SCAN", "program": "dft", "known_error": "In our tests of HSE06 on 19 crystals without moments, the electronic permittivity was typically 2% from the measured one, and at worst 35% too low."}, "notes": ["Those differ slightly, which adds to the error of any difference between the runs, and can by itself fail a check.", "The indices and the reflectance, at normal incidence, hold well below the gap and above the vibrations, and the polarisability is by Clausius and Mossotti's relation. A single permittivity is a mean over directions, and the single index and the reflectance follow from the mean electronic permittivity. The principal indices are listed lowest first, and the birefringence is their spread.", "Tensors have x along a and y in the plane of a and b, and a Born tensor is that of the atom at its site's listed position, with a row for each direction of the field. An element's sites are numbered in the structure's order.", "The structure's stability wasn't tested in HSE06."], "caution": "Some of these results are doubtful; see the notes after them.", "structure": {"cell": {"a": 8.183, "b": 16.423, "c": 4.165}, "sites": [["La", "8d", 0.13, 0.1117, 0.216], ["S", "4c", 0.0995, 0.25, 0.6592], ["S", "4c", 0.3939, 0.25, 0.143], ["S", "8d", 0.1255, 0.5672, 0.2378]], "relaxed_in": "r²SCAN", "starting_structure": "a measured one from the Crystallography Open Database"}, "values": {"electronic_permittivity": 6.94, "refractive_index": 2.63, "principal_refractive_indices": [2.557, 2.602, 2.74], "birefringence": 0.183, "reflectance_below_the_gap": 0.202, "electronic_polarisability_Å3_per_formula_unit": 11.1, "electronic_permittivity_tensor": [[7.51, 0, 0], [0, 6.54, 0], [0, 0, 6.77]], "born_charges_e": [{"site": "La", "mean": 4.12, "tensor": [[4.05, -0.06, -0.04], [-0.14, 4.31, 0.29], [-0.26, 0.14, 4.02]]}, {"site": "S1", "mean": -1.31, "tensor": [[-0.4, 0, 0.68], [0, -2.1, 0], [0.47, 0, -1.43]]}, {"site": "S2", "mean": -1.6, "tensor": [[-1.96, 0, -0.51], [0, -1.97, 0], [-0.69, 0, -0.85]]}, {"site": "S3", "mean": -2.67, "tensor": [[-2.87, -0.01, -0.23], [-0.03, -2.27, -0.03], [-0.15, 0.09, -2.87]]}]}, "ground_state": {"method": "r²SCAN", "program": "dft", "energy_above_hull_meV_per_atom": 0, "magnetic_order": "none"}, "notes_on_the_results": {"notes": ["The field's k-mesh was a little too coarse. So HSE06's response is corrected by two thirds of the change that r²SCAN shows from that mesh to a converged one, since HSE06's electronic permittivity changed by about that share in our tests. Uncorrected, the mean electronic permittivity is 6.84.", "Where the gap without exact exchange is narrow or closed, as it is here, HSE06's electronic permittivity can be far off.", "The remaining notes are on the crystal's structure and ground state.", "At its size, the gap in r²SCAN is typically 20 to 40% too narrow, by our tests, and can be under half the real one."]}, "run_times": {"this_property": ["HSE06 single point (24 atoms, 16 k-points): 28 s on 16 vCPUs (AMD EPYC).", "HSE06 DFPT permittivity and Born charges with their ground state (24 atoms, 16 k-points): 29 min on 32 vCPUs (AMD EPYC).", "r²SCAN DFPT permittivity and Born charges with their ground state (24 atoms, 16 k-points): 1.9 min on 16 vCPUs (AMD EPYC).", "r²SCAN DFPT permittivity and Born charges with their ground state (24 atoms, 40 k-points, further k-points of its own for the field's response): 1.9 min on 16 vCPUs (AMD EPYC).", "Together these used 17 vCPU-hours."]}}